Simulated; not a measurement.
{"formula": "K2BeF4", "space_group": "Pnma", "property": "infrared spectrum", "method": {"name": "r²SCAN, from the harmonic vibrations at Γ and the Born charges", "program": "dft", "known_error": "In our tests of r²SCAN on 200 measured infrared and Raman lines of 41 crystals, half of the frequencies were within 1.6% and nine in ten within 7%, soft ones worst, but no intensity was compared with a measurement."}, "notes": ["By symmetry, the optical modes are 13Ag + 8B1g + 13B2g + 8B3g, seen in Raman spectra alone; 12B1u + 7B2u + 12B3u, seen in infrared spectra alone; and 8Au, seen in neither.", "Only a few kinds of bond are examined in naming a mode's motion, so it may also stretch others.", "The lines are at their harmonic, transverse frequencies. Stability away from Γ wasn't calculated. Intensities are areas, averaged over directions and for a mole of the formula as it's written. A relative one has the largest as 100, and is null where symmetry forbids the line. Brackets give the direction of the field that is absorbed. Only the main shares of the kinetic energy are given.", "The remaining notes are on the crystal's structure and ground state.", "The gap of a halide in r²SCAN is typically 25 to 35% too narrow, by our tests."], "caution": "Some of these results are doubtful; see the notes after them.", "values": {"infrared_active_lines": 31, "strongest_line_cm-1": 833, "its_intensity_km_per_mol": 457, "total_intensity_km_per_mol": 1821, "highest_polar_longitudinal_frequency_cm-1": 907, "lines": [{"frequency_cm-1": 47, "symmetry": "Au", "relative_intensity": null, "raman_active": false, "kinetic_energy": "F 73%, K 24%"}, {"frequency_cm-1": 55, "symmetry": "B3g", "relative_intensity": null, "raman_active": true, "kinetic_energy": "F 94%", "motion": "turns BeF₄ groups"}, {"frequency_cm-1": 59, "symmetry": "Ag", "relative_intensity": null, "raman_active": true, "kinetic_energy": "F 60%, K 38%"}, {"frequency_cm-1": 62, "symmetry": "B2u (∥ b)", "relative_intensity": 3, "raman_active": false, "kinetic_energy": "F 94%", "motion": "turns BeF₄ groups"}, {"frequency_cm-1": 64, "symmetry": "B1g", "relative_intensity": null, "raman_active": true, "kinetic_energy": "F 81%, K 16%"}, {"frequency_cm-1": 72, "symmetry": "B1u (∥ c)", "relative_intensity": 1, "raman_active": false, "kinetic_energy": "K 49%, F 46%"}, {"frequency_cm-1": 75, "symmetry": "B3g", "relative_intensity": null, "raman_active": true, "kinetic_energy": "F 55%, K 44%"}, {"frequency_cm-1": 77, "symmetry": "Au", "relative_intensity": null, "raman_active": false, "kinetic_energy": "F 73%, K 25%"}, {"frequency_cm-1": 89, "symmetry": "B2g", "relative_intensity": null, "raman_active": true, "kinetic_energy": "K 78%, F 21%"}, {"frequency_cm-1": 90, "symmetry": "B1g", "relative_intensity": null, "raman_active": true, "kinetic_energy": "F 53%, K 47%"}, {"frequency_cm-1": 91, "symmetry": "B3u (∥ a)", "relative_intensity": 0, "raman_active": false, "kinetic_energy": "K 88%"}, {"frequency_cm-1": 97, "symmetry": "B2u (∥ b)", "relative_intensity": 3, "raman_active": false, "kinetic_energy": "F 89%", "motion": "turns BeF₄ groups"}, {"frequency_cm-1": 98, "symmetry": "Ag", "relative_intensity": null, "raman_active": true, "kinetic_energy": "K 86%"}, {"frequency_cm-1": 100, "symmetry": "B1u (∥ c)", "relative_intensity": 12, "raman_active": false, "kinetic_energy": "K 73%, F 25%"}, {"frequency_cm-1": 104, "symmetry": "Au", "relative_intensity": null, "raman_active": false, "kinetic_energy": "F 53%, K 47%"}, {"frequency_cm-1": 105, "symmetry": "B3g", "relative_intensity": null, "raman_active": true, "kinetic_energy": "F 56%, K 37%", "motion": "shifts BeF₄ groups"}, {"frequency_cm-1": 106, "symmetry": "Ag", "relative_intensity": null, "raman_active": true, "kinetic_energy": "F 52%, K 40%", "motion": "shifts BeF₄ groups"}, {"frequency_cm-1": 106, "symmetry": "B1g", "relative_intensity": null, "raman_active": true, "kinetic_energy": "K 69%, F 29%"}, {"frequency_cm-1": 111, "symmetry": "B2g", "relative_intensity": null, "raman_active": true, "kinetic_energy": "K 59%, F 38%"}, {"frequency_cm-1": 114, "symmetry": "Ag", "relative_intensity": null, "raman_active": true, "kinetic_energy": "K 81%, F 18%"}, {"frequency_cm-1": 121, "symmetry": "Au", "relative_intensity": null, "raman_active": false, "kinetic_energy": "K 58%, F 40%"}, {"frequency_cm-1": 125, "symmetry": "B2g", "relative_intensity": null, "raman_active": true, "kinetic_energy": "F 72%, K 18%", "motion": "shifts BeF₄ groups"}, {"frequency_cm-1": 125, "symmetry": "B2u (∥ b)", "relative_intensity": 9, "raman_active": false, "kinetic_energy": "K 80%, F 19%"}, {"frequency_cm-1": 126, "symmetry": "B1u (∥ c)", "relative_intensity": 0, "raman_active": false, "kinetic_energy": "F 87%", "motion": "turns BeF₄ groups"}, {"frequency_cm-1": 126, "symmetry": "B3u (∥ a)", "relative_intensity": 3, "raman_active": false, "kinetic_energy": "F 75%, K 24%", "motion": "turns BeF₄ groups"}, {"frequency_cm-1": 128, "symmetry": "B1g", "relative_intensity": null, "raman_active": true, "kinetic_energy": "F 94%", "motion": "turns BeF₄ groups"}, {"frequency_cm-1": 130, "symmetry": "B3g", "relative_intensity": null, "raman_active": true, "kinetic_energy": "K 55%, F 41%"}, {"frequency_cm-1": 135, "symmetry": "B2g", "relative_intensity": null, "raman_active": true, "kinetic_energy": "K 51%, F 49%"}, {"frequency_cm-1": 136, "symmetry": "B3u (∥ a)", "relative_intensity": 2, "raman_active": false, "kinetic_energy": "K 66%, F 32%"}, {"frequency_cm-1": 141, "symmetry": "Ag", "relative_intensity": null, "raman_active": true, "kinetic_energy": "F 71%, K 23%", "motion": "shifts BeF₄ groups"}, {"frequency_cm-1": 144, "symmetry": "B3u (∥ a)", "relative_intensity": 1, "raman_active": false, "kinetic_energy": "K 80%, F 19%"}, {"frequency_cm-1": 145, "symmetry": "Au", "relative_intensity": null, "raman_active": false, "kinetic_energy": "F 53%, K 45%"}, {"frequency_cm-1": 146, "symmetry": "B3g", "relative_intensity": null, "raman_active": true, "kinetic_energy": "K 57%, F 43%"}, {"frequency_cm-1": 153, "symmetry": "B1u (∥ c)", "relative_intensity": 6, "raman_active": false, "kinetic_energy": "K 52%, F 45%"}, {"frequency_cm-1": 155, "symmetry": "B2u (∥ b)", "relative_intensity": 16, "raman_active": false, "kinetic_energy": "K 55%, F 44%"}, {"frequency_cm-1": 159, "symmetry": "B1g", "relative_intensity": null, "raman_active": true, "kinetic_energy": "K 65%, F 35%"}, {"frequency_cm-1": 159, "symmetry": "B2g", "relative_intensity": null, "raman_active": true, "kinetic_energy": "K 49%, F 46%"}, {"frequency_cm-1": 161, "symmetry": "Ag", "relative_intensity": null, "raman_active": true, "kinetic_energy": "K 66%, F 34%"}, {"frequency_cm-1": 169, "symmetry": "B3u (∥ a)", "relative_intensity": 7, "raman_active": false, "kinetic_energy": "F 55%, K 37%", "motion": "shifts BeF₄ groups"}, {"frequency_cm-1": 174, "symmetry": "B2g", "relative_intensity": null, "raman_active": true, "kinetic_energy": "K 56%, F 40%"}, {"frequency_cm-1": 179, "symmetry": "B1u (∥ c)", "relative_intensity": 12, "raman_active": false, "kinetic_energy": "K 73%, F 26%"}, {"frequency_cm-1": 183, "symmetry": "Ag", "relative_intensity": null, "raman_active": true, "kinetic_energy": "K 59%, F 38%"}, {"frequency_cm-1": 193, "symmetry": "B3u (∥ a)", "relative_intensity": 20, "raman_active": false, "kinetic_energy": "K 54%, F 41%"}, {"frequency_cm-1": 196, "symmetry": "B2g", "relative_intensity": null, "raman_active": true, "kinetic_energy": "K 80%, F 19%"}, {"frequency_cm-1": 197, "symmetry": "B1u (∥ c)", "relative_intensity": 1, "raman_active": false, "kinetic_energy": "K 90%"}, {"frequency_cm-1": 252, "symmetry": "Au", "relative_intensity": null, "raman_active": false, "kinetic_energy": "F 99%", "motion": "bends BeF₄ groups"}, {"frequency_cm-1": 256, "symmetry": "B2u (∥ b)", "relative_intensity": 0, "raman_active": false, "kinetic_energy": "F 100%", "motion": "bends BeF₄ groups"}, {"frequency_cm-1": 261, "symmetry": "Ag", "relative_intensity": null, "raman_active": true, "kinetic_energy": "F 94%", "motion": "bends BeF₄ groups"}, {"frequency_cm-1": 262, "symmetry": "B1g", "relative_intensity": null, "raman_active": true, "kinetic_energy": "F 100%", "motion": "bends BeF₄ groups"}, {"frequency_cm-1": 262, "symmetry": "B3u (∥ a)", "relative_intensity": 0, "raman_active": false, "kinetic_energy": "F 97%", "motion": "bends BeF₄ groups"}, {"frequency_cm-1": 268, "symmetry": "B3g", "relative_intensity": null, "raman_active": true, "kinetic_energy": "F 100%", "motion": "bends BeF₄ groups"}, {"frequency_cm-1": 271, "symmetry": "B2g", "relative_intensity": null, "raman_active": true, "kinetic_energy": "F 96%", "motion": "bends BeF₄ groups"}, {"frequency_cm-1": 278, "symmetry": "B1u (∥ c)", "relative_intensity": 0, "raman_active": false, "kinetic_energy": "F 99%", "motion": "bends BeF₄ groups"}, {"frequency_cm-1": 381, "symmetry": "Ag", "relative_intensity": null, "raman_active": true, "kinetic_energy": "F 93%", "motion": "bends BeF₄ groups"}, {"frequency_cm-1": 381, "symmetry": "Au", "relative_intensity": null, "raman_active": false, "kinetic_energy": "F 92%", "motion": "bends BeF₄ groups"}, {"frequency_cm-1": 381, "symmetry": "B3u (∥ a)", "relative_intensity": 0, "raman_active": false, "kinetic_energy": "F 93%", "motion": "bends BeF₄ groups"}, {"frequency_cm-1": 382, "symmetry": "B1u (∥ c)", "relative_intensity": 0, "raman_active": false, "kinetic_energy": "F 91%", "motion": "bends BeF₄ groups"}, {"frequency_cm-1": 382, "symmetry": "B2g", "relative_intensity": null, "raman_active": true, "kinetic_energy": "F 93%", "motion": "bends BeF₄ groups"}, {"frequency_cm-1": 383, "symmetry": "B2u (∥ b)", "relative_intensity": 1, "raman_active": false, "kinetic_energy": "F 91%", "motion": "bends BeF₄ groups"}, {"frequency_cm-1": 387, "symmetry": "B1g", "relative_intensity": null, "raman_active": true, "kinetic_energy": "F 92%", "motion": "bends BeF₄ groups"}, {"frequency_cm-1": 388, "symmetry": "B3g", "relative_intensity": null, "raman_active": true, "kinetic_energy": "F 93%", "motion": "bends BeF₄ groups"}, {"frequency_cm-1": 392, "symmetry": "B3u (∥ a)", "relative_intensity": 2, "raman_active": false, "kinetic_energy": "F 92%", "motion": "bends BeF₄ groups"}, {"frequency_cm-1": 394, "symmetry": "Ag", "relative_intensity": null, "raman_active": true, "kinetic_energy": "F 93%", "motion": "bends BeF₄ groups"}, {"frequency_cm-1": 395, "symmetry": "B1u (∥ c)", "relative_intensity": 0, "raman_active": false, "kinetic_energy": "F 92%", "motion": "bends BeF₄ groups"}, {"frequency_cm-1": 400, "symmetry": "B2g", "relative_intensity": null, "raman_active": true, "kinetic_energy": "F 94%", "motion": "bends BeF₄ groups"}, {"frequency_cm-1": 562, "symmetry": "B3u (∥ a)", "relative_intensity": 0, "raman_active": false, "kinetic_energy": "F 100%", "motion": "stretches Be–F symmetrically"}, {"frequency_cm-1": 564, "symmetry": "Ag", "relative_intensity": null, "raman_active": true, "kinetic_energy": "F 100%", "motion": "stretches Be–F symmetrically"}, {"frequency_cm-1": 564, "symmetry": "B1u (∥ c)", "relative_intensity": 0, "raman_active": false, "kinetic_energy": "F 100%", "motion": "stretches Be–F symmetrically"}, {"frequency_cm-1": 565, "symmetry": "B2g", "relative_intensity": null, "raman_active": true, "kinetic_energy": "F 99%", "motion": "stretches Be–F symmetrically"}, {"frequency_cm-1": 804, "symmetry": "Ag", "relative_intensity": null, "raman_active": true, "kinetic_energy": "Be 84%, F 16%", "motion": "stretches Be–F antisymmetrically"}, {"frequency_cm-1": 809, "symmetry": "B1u (∥ c)", "relative_intensity": 96, "raman_active": false, "kinetic_energy": "Be 83%, F 17%", "motion": "stretches Be–F antisymmetrically"}, {"frequency_cm-1": 818, "symmetry": "Au", "relative_intensity": null, "raman_active": false, "kinetic_energy": "Be 83%, F 17%", "motion": "stretches Be–F antisymmetrically"}, {"frequency_cm-1": 819, "symmetry": "B2u (∥ b)", "relative_intensity": 98, "raman_active": false, "kinetic_energy": "Be 83%, F 17%", "motion": "stretches Be–F antisymmetrically"}, {"frequency_cm-1": 820, "symmetry": "B2g", "relative_intensity": null, "raman_active": true, "kinetic_energy": "Be 83%, F 17%", "motion": "stretches Be–F antisymmetrically"}, {"frequency_cm-1": 820, "symmetry": "B3g", "relative_intensity": null, "raman_active": true, "kinetic_energy": "Be 83%, F 17%", "motion": "stretches Be–F antisymmetrically"}, {"frequency_cm-1": 824, "symmetry": "B1g", "relative_intensity": null, "raman_active": true, "kinetic_energy": "Be 83%, F 17%", "motion": "stretches Be–F antisymmetrically"}, {"frequency_cm-1": 833, "symmetry": "B3u (∥ a)", "relative_intensity": 100, "raman_active": false, "kinetic_energy": "Be 83%, F 17%", "motion": "stretches Be–F antisymmetrically"}, {"frequency_cm-1": 848, "symmetry": "B1u (∥ c)", "relative_intensity": 0, "raman_active": false, "kinetic_energy": "Be 82%, F 17%", "motion": "stretches Be–F antisymmetrically"}, {"frequency_cm-1": 854, "symmetry": "Ag", "relative_intensity": null, "raman_active": true, "kinetic_energy": "Be 83%, F 16%", "motion": "stretches Be–F antisymmetrically"}, {"frequency_cm-1": 873, "symmetry": "B3u (∥ a)", "relative_intensity": 1, "raman_active": false, "kinetic_energy": "Be 81%, F 19%", "motion": "stretches Be–F antisymmetrically"}, {"frequency_cm-1": 876, "symmetry": "B2g", "relative_intensity": null, "raman_active": true, "kinetic_energy": "Be 83%, F 17%", "motion": "stretches Be–F antisymmetrically"}]}, "structure": {"cell": {"a": 7.286, "b": 5.614, "c": 9.802}, "sites": [["K", "4c", 0.0143, 0.25, 0.1906], ["K", "4c", 0.3424, 0.25, 0.9075], ["Be", "4c", 0.2656, 0.25, 0.5799], ["F", "4c", 0.1919, 0.25, 0.4307], ["F", "4c", 0.4772, 0.25, 0.5856], ["F", "8d", 0.1893, 0.0252, 0.6517]], "relaxed_in": "r²SCAN", "starting_structure": "a measured one from the Crystallography Open Database"}, "ground_state": {"method": "r²SCAN", "program": "dft", "energy_above_hull_meV_per_atom": 0, "magnetic_order": "none"}, "notes_on_the_results": {"notes": ["The second strongest line, at 819 cm⁻¹, is 98% as strong as the strongest, so a small error could make them change places.", "The Born charges, as means over directions and each element's atoms, are 1.17 for K, 1.72 for Be and −1.02 for F.", "The remaining notes are on the crystal's structure and ground state.", "Learned potentials relaxed some other structures of this formula and put them higher, and DFT didn't calculate them, so one may still be lower."]}, "run_times": {"this_property": ["r²SCAN DFPT Γ-point phonons, permittivity and Born charges with their ground state (28 atoms, 24 k-points, further k-points of its own for the field's response): 45 s on 16 vCPUs (Intel Xeon)."]}}